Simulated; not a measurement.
{"formula": "PbBi2S4", "space_group": "Pnma", "property": "the elastic constants, and the bulk, shear and Young's moduli", "method": {"name": "small strains, starting from the crystal as relaxed in optB88-vdW", "program": "VASP 6.6.1", "run_in": "optB88-vdW", "as_run": ["VASP strained the relaxed crystal, in optB88-vdW."], "by_quantity": ["bulk modulus: optB88-vdW, Hill's mean"], "in_general": "The cell is strained slightly along each independent direction, its atoms are relaxed, and the elastic constants are read from the stresses, in the ground state's own method and magnetic order. The moduli are Hill's means for a dense polycrystal at 0 K. They say how a perfect crystal gives at first, and nothing of when it yields or breaks. Our DFT code, VASP or ABINIT gives the forces and stresses, and our own scripts fit the constants to them. Outside our DFT code they also relax the atoms, and they correct VASP's stress for its cutoff."}, "notes": ["VASP strained the relaxed crystal, in optB88-vdW."], "structure": {"cell": {"a": 11.842, "b": 4.114, "c": 14.677}, "sites": [["Pb", "4c", 0.2472, 0.25, 0.1524], ["Bi", "4c", 0.0673, 0.25, 0.8912], ["Bi", "4c", 0.102, 0.25, 0.4024], ["S", "4c", 0.0166, 0.25, 0.2136], ["S", "4c", 0.0549, 0.25, 0.5911], ["S", "4c", 0.2629, 0.25, 0.8001], ["S", "4c", 0.3361, 0.25, 0.5126]], "relaxed_in": "optB88-vdW", "starting_structure": "a measured one from the Crystallography Open Database"}, "values": {"bulk_modulus_in_GPa": 47, "shear_modulus_in_GPa": 24, "Young's_modulus_in_GPa": 63}, "notes_on_the_results": {"notes": ["Elastic constants in GPa (atoms relaxed under strains of about 1%, x along a and y in the plane of a and b): C₁₁ = 61.5, C₁₂ = 33.5, C₁₃ = 24.4, C₂₂ = 89.9, C₂₃ = 43.0, C₃₃ = 84.3, C₄₄ = 36.0, C₅₅ = 21.9, C₆₆ = 22.9.", "A polycrystal, by Hill's mean: bulk modulus 47.1 GPa, shear modulus 24.5 GPa, Young's modulus 62.6 GPa, Poisson's ratio 0.28."]}, "run_times": {"this_calculation": ["The learned potential PET-OMat, finite-difference Hessian to precondition DFT's relaxation, 7 runs (28 atoms): 12 to 14 s each on 4 vCPUs (Intel Xeon), summing to 89 s.", "VASP, optB88-vdW relaxation in a fixed cell for the elastic constants, 7 runs (28 atoms, 32 k-points): from 9.2 min (2 steps) to 22 min (5 steps) on 32 vCPUs (AMD EPYC), summing to 1.7 h.", "Together these used 55 vCPU-hours."]}}